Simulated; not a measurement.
{"formula": "Nd3MnGaS7", "space_group": "P6_3", "property": "lattice thermal conductivity", "of": {"temperature_K": 600}, "method": {"name": "the phonons' Boltzmann equation with three-phonon, four-phonon and isotope scattering but none by spins, and wave-like tunnelling between branches, on forces from r²SCAN", "program": "Our DFT code, phono3py 4.13 and FourPhonon 1.3, with our own scripts for the force constants", "known_error": "In our test of r²SCAN near 300 K on 7 crystals with such strongly damped phonons, it was typically a factor of 1.4 from the measured value, and mostly too low. None of those was a metal or a magnet, or held hydrogen."}, "notes": ["The crystal is taken as perfectly ordered, and any mixing of its elements on one kind of site, as in a solid solution, would usually lower the conductivity, and greatly if their masses differ widely.", "The conductivity is a mean over directions, for the perfect lattice as it is at 0 K, whether or not that survives to this temperature.", "The force constants were fitted to the forces in 58 randomly displaced supercells, with Born charges found by perturbation theory in our DFT code with PBEsol+U, on the crystal as relaxed in that, with a U of 3.9 eV on Mn.", "The forces are those of the antiferromagnetic state that was calculated, at 0 K. Heat that the spins carry is left out, and so is their scattering of phonons. That scattering would lower the lattice's part, above all where the spins are disordered. In our test at 300 K, MnF₂, MnO and MnTe, and NiO and Fe₂O₃ with a U, came out at 0.7 to 1.4 times their measured conductivities, but Cr₂O₃ at 3.4 times.", "The strongest bonds set the cubic forces' share, which says little of a loosely held atom.", "The carriers' medians are weighted by the heat that each mode carries, and that of the free path needn't be the product of the other two. These medians follow whichever modes still carry the heat, so more scattering can raise them.", "Branches are counted from the lowest at each wavevector.", "The phonons' mesh has 225 wavevectors, and a listed mode's share of the heat is that of all its equivalent wavevectors together. The modes nearest Γ also stand for the longer waves that the mesh misses, so their shares, and those of the lowest frequencies, depend on the mesh.", "Tunnelling between branches is in the conductivity, and is left out of the shares of the heat and of the medians.", "The 4f levels of Nd, which scatter phonons and hold heat in a real crystal, are left out.", "An element's sites are numbered in the order in which the structure lists them.", "The heat capacity and the diffusivity too are the vibrations' alone.", "Wavevectors q are in the reciprocal axes of the conventional cell.", "Our tests of these vibrations against measurement had no crystal with a partly filled 4f shell in the core.", "The remaining notes are on the crystal's structure and ground state.", "Nd is calculated as trivalent, with its 4f electrons held in the core, so their moment and levels are left out. Its PAW file is pslibrary's, regenerated with an added f projector that was set by agreement with VASP.", "r²SCAN can choose the wrong magnetic order, or give one to a crystal that really has none."], "caution": "Some of these results are doubtful; see the notes after them.", "structure": {"cell": {"a": 10.011, "c": 6.154}, "sites": [["Nd", "6c", 0.1483, 0.3772, 0], ["Mn", "2a", 0, 0, 0.3019], ["Ga", "2b", "1/3", "2/3", 0.4212], ["S", "2b", "1/3", "2/3", 0.7854], ["S", "6c", 0.0963, 0.2375, 0.5658], ["S", "6c", 0.0953, 0.5754, 0.2711]], "relaxed_in": "r²SCAN", "starting_structure": "a calculated one from the Materials Project"}, "values": {"conductivity_W_per_m_K": 1.0, "conductivity_by_axis_W_per_m_K": {"a": 0.88, "b": 0.88, "c": 1.3}, "isotopically_pure_conductivity_W_per_m_K": 1.0, "conductivity_in_100_nm_grains_W_per_m_K": 0.86, "conductivity_by_axis_within_one_100_nm_grain_W_per_m_K": {"a": 0.74, "b": 0.74, "c": 1.1}, "frequency_below_which_heat_is_carried_in_100_nm_grains_cm-1": {"50%": 38, "90%": 98}, "percent_of_heat_by_the_lowest_three_branches_in_100_nm_grains": 76, "lattice_thermal_diffusivity_mm2_per_s": 0.56, "isochoric_heat_capacity_MJ_per_m3_K": 1.82, "heat_carriers": {"median_free_path_nm": 23, "median_speed_km_per_s": 2.4, "median_lifetime_ps": 7.2, "percent_of_heat_capacity_that_carries_half_the_heat": 0.39}, "frequency_below_which_heat_is_carried_cm-1": {"50%": 35, "90%": 77}, "percent_of_heat_by_frequency_cm-1": {"0 to 40": 60, "40 to 60": 23, "60 to 80": 8, "80 to 100": 2, "100 to 120": 2, "120 to 140": 1, "over 140": 5}, "percent_of_heat_by_branch": {"1": 30, "2": 25, "3": 26, "4": 2, "5": 3, "6": 2, "7 to 72": 13}, "modes_that_carry_the_most_heat": [{"branch": 3, "at": "q = (1/5, 0, 1/9)", "equivalent_wavevectors": 12, "frequency_cm-1": 45, "speed_km_per_s": 3.9, "lifetime_ps": 6.7, "percent_of_heat": 8.7}, {"branch": 3, "at": "q = (1/5, 0, 0)", "equivalent_wavevectors": 6, "frequency_cm-1": 35, "speed_km_per_s": 3.9, "lifetime_ps": 10, "percent_of_heat": 8.1}, {"branch": 3, "at": "q = (0, 0, 1/9)", "equivalent_wavevectors": 2, "frequency_cm-1": 25, "speed_km_per_s": 4.2, "lifetime_ps": 28, "percent_of_heat": 6.8}, {"branch": 1, "at": "q = (1/5, 0, 0)", "equivalent_wavevectors": 6, "frequency_cm-1": 21, "speed_km_per_s": 2.6, "lifetime_ps": 17, "percent_of_heat": 6.2}, {"branch": 2, "at": "q = (1/5, 0, 1/9)", "equivalent_wavevectors": 12, "frequency_cm-1": 27, "speed_km_per_s": 2.5, "lifetime_ps": 11, "percent_of_heat": 6.0}, {"branch": 1, "at": "q = (1/5, 0, 1/9)", "equivalent_wavevectors": 12, "frequency_cm-1": 21, "speed_km_per_s": 2.1, "lifetime_ps": 14, "percent_of_heat": 5.7}, {"branch": 2, "at": "q = (1/5, 0, 0)", "equivalent_wavevectors": 6, "frequency_cm-1": 22, "speed_km_per_s": 2.7, "lifetime_ps": 13, "percent_of_heat": 5.0}, {"branch": 1, "at": "q = (1/5, 0, 2/9)", "equivalent_wavevectors": 12, "frequency_cm-1": 33, "speed_km_per_s": 2.4, "lifetime_ps": 9.2, "percent_of_heat": 3.6}], "heat_capacity_weighted_anharmonic_linewidth_percent_of_frequency": 5.5, "cubic_forces_at_classical_thermal_displacements_percent_of_harmonic": 25, "four_phonon_percent_of_heat_carrying_phonons_scattering": 8, "tunnelling_percent_of_conductivity": 27}, "ground_state": {"method": "r²SCAN", "program": "our DFT code", "energy_above_hull_meV_per_atom": 0, "magnetic_order_without_4f_moments": "antiferromagnetic"}, "notes_on_the_results": {"notes": ["The conductivity would be 7% higher without four-phonon scattering, and unchanged in the relaxation-time approximation.", "Our own correction for the longest sound waves, which phono3py's mesh samples poorly, gives 15% of the conductivity.", "The grains' walls are taken to scatter every phonon. The conductivity in grains includes 0.27 W/(m K) of tunnelling, which was calculated again with the walls' scattering added to the modes' widths. The values by axis within one grain include tunnelling.", "Tunnelling isn't calculated again for the mean values without four-phonon scattering and with one isotope of each element, but is held at 0.27 W/(m K).", "By the fitted force constants, the lowest optical mode at Γ is 50 cm⁻¹, moving the atoms mostly perpendicular to c, with 84% of its kinetic energy on Nd and 15% on S; and the lowest mode of the waves that double the cell, at M, is 42 cm⁻¹, moving the atoms mostly perpendicular to c, with 72% of its kinetic energy on Nd and 20% on S (11% on S3). A mode can be low because its atoms are heavy, so these shares needn't show which atom is held most loosely.", "At 600 K its phonons are strongly damped. Heat then also shifts their frequencies, which is left out, and can change the value by a third or more.", "A separate calculation of its harmonic spectrum, by frozen waves, found no imaginary mode at its own wavevectors.", "The remaining notes are on the crystal's structure and ground state.", "Without a U, the gap in r²SCAN of a compound with moments on an open d shell can be several times too narrow."]}, "run_times": {"this_property": ["Drawing of randomly displaced supercells: 5 s on 4 vCPUs (Intel Xeon).", "Our DFT code, r²SCAN single point, 62 runs (spin-polarised): from 24 s (72 atoms, 4 k-points) to 3.4 min (120 atoms, 12 k-points) on 16 vCPUs (AMD EPYC), summing to 51 min.", "Our DFT code, PBEsol+U single point (24 atoms, 36 k-points, spin-polarised): 65 s on 4 vCPUs (AMD EPYC).", "Our DFT code, PBEsol+U single point (24 atoms, 96 k-points, spin-polarised): 33 s on 16 vCPUs (AMD EPYC).", "Our DFT code, PBEsol+U relaxation (24 atoms, 36 k-points, spin-polarised, 8 steps): 2.4 min on 16 vCPUs (AMD EPYC).", "Our DFT code, PBEsol+U single point with band energies, 3 runs (24 atoms, 96 k-points, spin-polarised): from 88 s (bands at 51 k-points) to 1.9 min (bands at 98 k-points) on 16 vCPUs (AMD EPYC), summing to 4.9 min.", "Our DFT code, PBEsol+U DFPT permittivity and Born charges with their ground state (24 atoms, 45 k-points, 288-point k-mesh for the field's response in a reduced basis, spin-polarised): 6.4 min on 32 vCPUs (Intel Xeon).", "phono3py and FourPhonon, phonon Boltzmann transport with three-phonon scattering and randomly sampled four-phonon processes, after a fit of force constants to given forces (24 atoms, 225 three-phonon q-points): 4.0 min on 16 vCPUs (AMD EPYC).", "Together these used 20 vCPU-hours."]}}